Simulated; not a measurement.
{"formula": "Na2MgGeO4", "space_group": "Pc", "property": "effective masses", "method": {"name": "r²SCAN without spin–orbit coupling or phonons, as the bare bands' conductivity masses, averaged over each edge's carriers at 300 K", "program": "The DFT code and BoltzTraP2 26.3.1", "known_error": "We have no test on bands as narrow as its holes', whose masses depend strongly on the functional, and whose real carriers often hop as small polarons, while in our tests the electrons' masses of 12 semiconductors were 8% off HSE06's."}, "notes": ["A carrier's mass is the harmonic mean over directions.", "The distance to the next band is the least at one k-point, among the states within 0.1 eV of the edge.", "Coordinates of k are in the reciprocal axes of the conventional cell.", "The remaining notes are on the crystal's structure and ground state.", "The gap in r²SCAN is typically 20 to 30% too narrow, by our tests."], "values": {"electron_mass_mₑ": 0.42, "electron_masses_by_direction_mₑ": {"along b": 0.41, "at 3° from a": 0.42, "at 3° from the normal to the ab plane": 0.43}, "electron_density_of_states_mass_mₑ": 0.41, "effective_density_of_conduction_states_at_300_K_per_cm3": 6.7e+18, "conduction_bottom_at": "Γ", "distance_to_the_next_conduction_band_eV": 3.1, "hole_mass_mₑ": 8.0, "hole_masses_by_direction_mₑ": {"at 6° from [10−1]": 4.8, "at 26° from the normal to the bc plane": 9.7, "along b": 15}, "hole_density_of_states_mass_mₑ": 9.0, "effective_density_of_valence_states_at_300_K_per_cm3": 6.8e+20, "valence_top_at": "zone-boundary point k = (0.5, 0, 0)", "distance_to_the_next_valence_band_eV": 0.0}, "structure": {"cell": {"a": 5.33, "b": 5.625, "c": 8.89, "beta": 126.78}, "sites": [["Na", "2a", 0, 0.1731, 0], ["Na", "2a", 0.2534, 0.3204, 0.7554], ["Mg", "2a", 0.7367, 0.3165, 0.2499], ["Ge", "2a", 0.4853, 0.1833, 0.5027], ["O", "2a", 0.1305, 0.2072, 0.4749], ["O", "2a", 0.4243, 0.2938, 0.2982], ["O", "2a", 0.5942, 0.1187, 0.031], ["O", "2a", 0.7715, 0.3477, 0.704]], "relaxed_in": "r²SCAN", "starting_structure": "a calculated one from the Materials Cloud three-dimensional crystals database, as copied in the data set Massive Atomic Diversity"}, "ground_state": {"method": "r²SCAN", "program": "dft", "energy_above_hull_meV_per_atom": 0, "magnetic_order": "none"}, "run_times": {"this_property": ["r²SCAN single point with band energies, 5 runs (16 atoms, 48 k-points): from 11 s (bands at 78 k-points) to 19 s (bands at 320 k-points) on 16 vCPUs (AMD EPYC), summing to 76 s.", "r²SCAN single point with band energies (16 atoms, 48 k-points, bands at 46 k-points): 20 s on 4 vCPUs (AMD EPYC).", "BoltzTraP2, band interpolation and Boltzmann transport (16 atoms, 9 bands, 574 irreducible k-points): 38 s on 4 vCPUs (AMD EPYC).", "Together these used 24 vCPU-minutes."]}}